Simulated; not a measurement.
{"formula": "La2Ni3Si2", "space_group": "C2/m", "property": "plasma frequency and Fermi velocity", "method": {"name": "r²SCAN", "program": "The DFT code and BoltzTraP2 26.3.1", "known_error": "In our tests on 28 metals, its plasma frequencies missed the measured ones by 13% in the median and were mostly too high, most of all in the magnets Fe and FeSn, at 1.7 and 2.6 times the measured."}, "notes": ["BoltzTraP2 interpolated the bands from 1224 irreducible k-points. The sums over the Fermi surface are at 300 K, without spin–orbit coupling. The plasma frequency is Drude's, unscreened. All electrons are taken to have one mean free path λ, which isn't calculated. Correlations that make electrons heavier are left out."], "structure": {"cell": {"a": 11.115, "b": 3.751, "c": 6.939, "beta": 120.29}, "sites": [["La", "4i", 0.3698, 0, 0.2473], ["Ni", "2a", 0, 0, 0], ["Ni", "4i", 0.1594, 0, 0.4208], ["Si", "4i", 0.3623, 0, 0.7831]], "relaxed_in": "r²SCAN", "starting_structure": "a calculated one from the Alexandria database"}, "values": {"plasma_frequency_eV": 3.75, "rms_fermi_velocity_1e5_m_per_s": 3.92, "resistivity_times_mean_free_path_1e-16_ohm_m2": 14.5, "lowest_plasma_frequency_eV": 2.75, "highest_plasma_frequency_eV": 5.05, "resistivity_times_mean_free_path_along_best_axis_1e-16_ohm_m2": 8.34, "resistivity_times_mean_free_path_along_worst_axis_1e-16_ohm_m2": 25.0}, "ground_state": {"method": "r²SCAN", "program": "dft", "energy_above_hull_meV_per_atom": 104, "magnetic_order": "none"}, "notes_on_the_results": {"notes": ["The plasma frequency is 5.05 eV along b, 3.01 at 16° from [101] and 2.75 at 14° from [10−1], with a root mean square of 3.75. On their own k-mesh, these sums have 0.62 states per eV and atom at the Fermi level.", "The resistivity times λ is 8.34 × 10⁻¹⁶ Ω m² along b, 21.1 at 4° from the normal to the bc plane and 25.0 at 4° from c, with a harmonic mean of 14.5.", "The remaining notes are on the crystal's structure and ground state.", "The crystal lies 104 meV per atom above another structure of this formula, a measured one (COD 7245811) in space group P2_1/c."]}, "run_times": {"this_property": ["r²SCAN single point with band energies, 5 runs (7 atoms, 384 k-points): from 8 s (bands at 164 k-points) to 17 s (bands at 1,224 k-points) on 16 vCPUs (Intel Xeon), summing to 67 s.", "BoltzTraP2, band interpolation and Boltzmann transport, 3 runs (7 atoms, 5 bands): from 3 s (164 irreducible k-points) to 8 s (1,224 irreducible k-points) on 4 vCPUs (AMD EPYC), summing to 15 s.", "Together these used 19 vCPU-minutes."]}}